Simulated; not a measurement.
{"formula": "TaMnRuRh", "space_group": "F-43m", "property": "relaxed structure and formation energy", "method": {"name": "r²SCAN", "program": "dft", "known_error": "On magnetic metals in our tests, it missed measured formation enthalpies by 0.08 eV per atom and volumes by 2% on average. Its competing phases and elements may have used any of our builds. Put on one zero, their energies agreed within 0.13 meV per atom in nine of ten, but about one magnetic run in fifty ended in another state."}, "notes": ["A learned potential took the relaxation's first steps, and DFT finished it. No distortion of lower symmetry was looked for, except any that an order of spins or orbitals brings, so the crystal may be unstable against one.", "The values with spin–orbit coupling rest on a further run, with no atom moved and the spins started along c. All the others leave it out.", "The hull is built from a list of measured and predicted phases of these elements, in the same method. Most of those were relaxed by a learned potential and then loosely by DFT, which in a few left the potential's cell as it was.", "In our tests the cohesive energies of 22 transition metals missed by 0.4 eV per atom on average, and a compound carries its elements' errors in proportion.", "The states at the Fermi level are averaged over about 0.1 eV.", "Our list of phases has no other structure of this formula, so none was compared.", "r²SCAN can give a metal moments that are too large, or that the real one lacks, and can choose the wrong order."], "structure": {"cell": {"a": 6.198}, "sites": [["Ta", "4a", 0, 0, 0], ["Mn", "4b", 0.5, 0.5, 0.5], ["Ru", "4c", 0.25, 0.25, 0.25], ["Rh", "4d", 0.75, 0.75, 0.75]], "relaxed_in": "r²SCAN", "before_relaxation": {"source": "a calculated one from the Alexandria database", "space_group": "F-43m", "cell": {"a": 6.23}, "sites": [["Ta", "4a", 0, 0, 0], ["Mn", "4b", 0.5, 0.5, 0.5], ["Ru", "4c", 0.25, 0.25, 0.25], ["Rh", "4d", 0.75, 0.75, 0.75]]}}, "values": {"formation_energy_eV_per_atom": -0.516, "energy_above_hull_meV_per_atom": 0, "cohesive_energy_eV_per_atom": 6.25, "band_gap_eV": 0.0, "states_at_fermi_level_per_eV_per_atom": 0.16, "unenhanced_sommerfeld_coefficient_mJ_per_K2_per_mol_of_atoms": 0.39, "density_g_per_cm3": 12.27, "volume_Å3_per_atom": 14.88, "magnetic_order": "ferromagnetic", "kind_of_order_is_decided_in_this_method": true, "net_moment_μB_per_formula_unit": 4.9, "formation_energy_with_spin_orbit_eV_per_atom": -0.52, "band_gap_with_spin_orbit_eV": 0.0, "states_at_fermi_level_with_spin_orbit_per_eV_per_atom": 0.17, "dimensions_of_bonding": 3, "is_polar": false, "nearest_neighbours_Å": {"Mn–Ru": 2.68, "Ta–Rh": 2.68}, "neighbours": {"Ta": "4 Rh at 2.68 Å, 4 Ru at 2.68 Å and 6 Mn at 3.10 Å", "Mn": "4 Ru at 2.68 Å, 4 Rh at 2.68 Å and 6 Ta at 3.10 Å", "Ru": "4 Mn at 2.68 Å, 4 Ta at 2.68 Å and 6 Rh at 3.10 Å", "Rh": "4 Ta at 2.68 Å, 4 Mn at 2.68 Å and 6 Ru at 3.10 Å"}, "lowest_mixture_of_other_formulas": [{"formula": "Ta2MnRu3", "space_group": "P4/mmm", "share_of_atoms": 0.5, "formation_energy_eV_per_atom": -0.429, "structure_is_from": "Alexandria"}, {"formula": "Mn2Rh", "space_group": "Cmcm", "share_of_atoms": 0.25, "formation_energy_eV_per_atom": -0.39, "structure_is_from": "Alexandria"}, {"formula": "TaRh2", "space_group": "I4_1/amd", "share_of_atoms": 0.25, "formation_energy_eV_per_atom": -0.633, "structure_is_from": "our own calculations"}], "energy_above_that_mixture_meV_per_atom": -46}, "notes_on_the_results": {"notes": ["The formation energy is relative to bcc Ta, antiferromagnetic δ-Mn (lower in r²SCAN than its usual form), hcp Ru and fcc Rh.", "Its electrons could fill whole bands, but these overlap the next by at least 1.61 eV."]}, "run_times": {"relaxation_and_ground_state": ["The learned potential PET-OMat, first guess at the structure, which DFT may not use (4 atoms): 11 s on 4 vCPUs (AMD EPYC).", "r²SCAN single point, 7 runs (spin-polarised): from 5 s (4 atoms, 8×8×8 k-mesh, light settings) to 21 s (16 atoms, 128 k-points, light settings) on 4 vCPUs (AMD EPYC), summing to 80 s.", "r²SCAN single point (8 atoms, 864 k-points, spin-polarised): 10 s on 16 vCPUs (AMD EPYC).", "r²SCAN relaxation (4 atoms, 9×9×9 k-mesh, spin-polarised, 4 steps): 9 s on 4 vCPUs (AMD EPYC).", "r²SCAN relaxation, 2 runs (spin-polarised, 4 steps): 8 s (4 atoms, 15×15×15 k-mesh) and 8 s (8 atoms, 392 k-points) on 16 vCPUs (AMD EPYC).", "r²SCAN single point with band energies (4 atoms, 15×15×15 k-mesh, bands at 132 k-points, spin-polarised): 20 s on 4 vCPUs (AMD EPYC).", "r²SCAN single point with density of states (4 atoms, 13×13×13 k-mesh, spin-polarised): 17 s on 4 vCPUs (AMD EPYC).", "r²SCAN+SOC single point with density of states (4 atoms, 13×13×13 k-mesh): 25 s on 16 vCPUs (AMD EPYC).", "Together these used 23 vCPU-minutes."]}}